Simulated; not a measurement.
{"formula": "HfZrTiAl", "space_group": "I-4m2", "property": "plasma frequency and Fermi velocity", "method": {"name": "r²SCAN", "program": "The DFT code and BoltzTraP2 26.3.1", "known_error": "In our tests on 28 metals, its plasma frequencies missed the measured ones by 13% in the median and were mostly too high, most of all in the magnets Fe and FeSn, at 1.7 and 2.6 times the measured."}, "notes": ["BoltzTraP2 interpolated the bands from 988 irreducible k-points. The sums over the Fermi surface are at 300 K, without spin–orbit coupling. The plasma frequency is Drude's, unscreened. All electrons are taken to have one mean free path λ, which isn't calculated. Correlations that make electrons heavier are left out.", "These are the figures of the magnetic order that is given, and can change much with that order."], "caution": "The crystal's structure or ground state is in some doubt; see the notes after the results.", "values": {"plasma_frequency_eV": 2.92, "rms_fermi_velocity_1e5_m_per_s": 2.25, "resistivity_times_mean_free_path_1e-16_ohm_m2": 14.9, "lowest_plasma_frequency_eV": 1.81, "highest_plasma_frequency_eV": 3.34, "resistivity_times_mean_free_path_along_best_axis_1e-16_ohm_m2": 11.8, "resistivity_times_mean_free_path_along_worst_axis_1e-16_ohm_m2": 32.3}, "structure": {"cell": {"a": 4.155, "c": 9.021}, "sites": [["Hf", "2a", 0, 0, 0], ["Zr", "2c", 0, 0.5, 0.25], ["Ti", "2b", 0, 0, 0.5], ["Al", "2d", 0, 0.5, 0.75]], "relaxed_in": "r²SCAN", "starting_structure": "a calculated one from the Alexandria database"}, "ground_state": {"method": "r²SCAN", "program": "dft", "energy_above_hull_meV_per_atom": 72, "magnetic_order": "antiferromagnetic", "kind_of_order_is_decided_in_this_method": false}, "notes_on_the_results": {"notes": ["The plasma frequency is 3.34 eV in the ab plane and 1.81 along c, with a root mean square of 2.92. On their own k-mesh, these sums have 1.26 states per eV and atom at the Fermi level.", "The resistivity times λ is 11.8 × 10⁻¹⁶ Ω m² in the ab plane and 32.3 along c, with a harmonic mean of 14.9.", "The remaining notes are on the crystal's structure and ground state.", "The magnetic order is undecided, since the lowest states are too close to rank with confidence. DFT often gives a metal weak moments that the real one lacks, so this one's may not be real."]}, "run_times": {"this_property": ["r²SCAN single point with band energies, 5 runs (8 atoms, 1,600 k-points, spin-polarised): from 87 s (bands at 404 k-points) to 2.1 min (bands at 988 k-points) on 16 vCPUs (AMD EPYC), summing to 9.2 min.", "BoltzTraP2, band interpolation and Boltzmann transport, 3 runs (8 atoms, 12 bands): from 5 s (134 irreducible k-points) to 7 s (988 irreducible k-points) on 4 vCPUs (AMD EPYC), summing to 18 s.", "Together these used 2.5 vCPU-hours."]}}